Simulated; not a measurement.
{"formula": "La3AuSnSe7", "space_group": "P6_3", "property": "relaxed structure and formation energy", "method": {"name": "r²SCAN+rVV10", "program": "dft"}, "notes": ["A learned potential took the relaxation's first steps, and DFT finished it. No distortion of lower symmetry was looked for, except any that an order of spins or orbitals brings, so the crystal may be unstable against one.", "The values with spin–orbit coupling rest on a further run, with no atom moved. All the others leave it out.", "The hull is built from a list of measured and predicted phases of these elements, in the same method. Most of those were relaxed by a learned potential and then loosely by DFT, which in a few left the potential's cell as it was.", "In our tests the cohesive energies of 22 transition metals missed by 0.4 eV per atom on average, and a compound carries its elements' errors in proportion.", "A label such as Se1 counts that element's sites, in the structure's order.", "The formation energy is relative to double hcp La, fcc Au, grey Sn and trigonal Se.", "Our list of phases has no other structure of this formula, so none was compared.", "The gap in r²SCAN+rVV10 is typically 20 to 30% too narrow, by our tests."], "values": {"formation_energy_eV_per_atom": -1.632, "energy_above_hull_meV_per_atom": 0, "cohesive_energy_eV_per_atom": 4.87, "band_gap_eV": 1.67, "gap_is_direct": true, "least_direct_gap_eV": 1.67, "density_g_per_cm3": 6.71, "volume_Å3_per_atom": 26.5, "magnetic_order": "none", "formation_energy_with_spin_orbit_eV_per_atom": -1.63, "band_gap_with_spin_orbit_eV": 1.6, "least_direct_gap_with_spin_orbit_eV": 1.62, "dimensions_of_bonding": 3, "is_polar": true, "nearest_neighbours_Å": {"Sn–Se": 2.49, "Au–Se": 2.54, "La–Se": 3.02}, "neighbours": {"La": "8 Se at 3.02 to 3.37 Å and 1 Au at 3.37 Å", "Au": "3 Se at 2.54 Å, 2 Au at 3.15 Å and 3 La at 3.37 Å [AuSe₃ trigonal plane]", "Sn": "4 Se (1 at 2.49 and 3 at 2.54 Å) [SnSe₄ tetrahedron, angles 104 to 114°]", "Se1": "1 Sn at 2.49 Å and 3 La at 3.17 Å", "Se2": "1 Sn at 2.54 Å and 3 La (1 at 3.06, 1 at 3.17 and 1 at 3.27 Å)", "Se3": "1 Au at 2.54 Å and 4 La at 3.02 to 3.37 Å"}, "shortest_distances_of_other_pairs_Å": {"La–Sn": 3.95}, "lowest_mixture_of_other_formulas": [{"formula": "La2SnSe5", "space_group": "Pbam", "share_of_atoms": 0.667, "formation_energy_eV_per_atom": -1.667, "structure_is_by_analogy": true}, {"formula": "LaSe2", "space_group": "P2_1/c", "share_of_atoms": 0.25, "formation_energy_eV_per_atom": -2.043, "structure_is_from": "the Materials Project"}, {"formula": "Au", "share_of_atoms": 0.083}], "energy_above_that_mixture_meV_per_atom": -10}, "structure": {"cell": {"a": 10.801, "c": 6.294}, "sites": [["La", "6c", 0.1347, 0.3562, 0], ["Au", "2a", 0, 0, 0.468], ["Sn", "2b", "1/3", "2/3", 0.5823], ["Se", "2b", "1/3", "2/3", 0.1869], ["Se", "6c", 0.0879, 0.5721, 0.7493], ["Se", "6c", 0.1032, 0.2688, 0.4811]], "relaxed_in": "r²SCAN+rVV10", "before_relaxation": {"source": "a guess, made by putting other elements into another crystal's structure, and relaxing or resizing it with learned potentials", "space_group": "P6_3", "cell": {"a": 10.79, "c": 6.396}, "sites": [["La", "6c", 0.1454, 0.3568, 0], ["Au", "2a", 0, 0, 0.4447], ["Sn", "2b", "1/3", "2/3", 0.5831], ["Se", "2b", "1/3", "2/3", 0.1922], ["Se", "6c", 0.0868, 0.5656, 0.7479], ["Se", "6c", 0.1129, 0.2718, 0.4667]]}}, "notes_on_the_results": {"notes": ["Through its 8 Se, La shares faces with 2 La, edges with 4 La, 1 Au and 1 Sn, and corners with 6 La, 2 Au and 2 Sn. Through its 3 Se, Au shares edges with 3 La, and corners with 6 La. Through its 4 Se, Sn shares edges with 3 La, and corners with 6 La.", "No moments survive from a start with parallel spins.", "The band gap is direct, at a point near k = (0, 0, 0.33). Here k is in the reciprocal axes of the conventional cell."], "on_the_method": {"known_error": "On compounds with a large volume per atom in our tests, it missed measured formation enthalpies by 0.06 eV per atom and volumes by 1.7% on average. Its competing phases and elements may have used any of our builds. Put on one zero, their energies agreed within 0.13 meV per atom in nine of ten, but about one magnetic run in fifty ended in another state."}}, "run_times": {"relaxation_and_ground_state": ["The learned potential PET-MAD, first guess at the structure, which DFT may not use (24 atoms): 9 s on 4 vCPUs (AMD EPYC).", "r²SCAN+rVV10 single point, 2 runs (24 atoms): 21 s (96 k-points) and 26 s (36 k-points, spin-polarised) on 16 vCPUs (AMD EPYC).", "r²SCAN+rVV10 single point (24 atoms, 16 k-points): 23 s on 4 vCPUs (AMD EPYC).", "r²SCAN+rVV10 relaxation (24 atoms, 36 k-points, 6 steps): 32 s on 16 vCPUs (AMD EPYC).", "r²SCAN+rVV10 single point with band energies, 2 runs (24 atoms, 36 k-points): 24 s (bands at 13 k-points) and 41 s (bands at 38 k-points) on 16 vCPUs (AMD EPYC).", "r²SCAN+rVV10+SOC single point with band energies (24 atoms, 16 k-points, bands at 10 k-points): 65 s on 16 vCPUs (AMD EPYC).", "Together these used 58 vCPU-minutes."]}}